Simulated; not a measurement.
{"formula": "CoGa2Br6Cl2", "space_group": "C2/m", "property": "magnetic ground state among collinear orders", "method": {"name": "r²SCAN+U+rVV10 (U = 2.3 eV on Co)", "program": "dft", "known_error": "On oxides and halides with a U in our tests, it told rightly whether a magnet has a net moment or is an antiferromagnet in 158 of 184, missed measured ordered moments by 0.3 μB on average, and gave an order to 10 of 11 that really have none. Its competing phases and elements may have used any of our builds. Put on one zero, their energies agreed within 0.13 meV per atom in nine of ten, but about one magnetic run in fifty ended in another state."}, "notes": ["The moments are spins alone, and a site's is that within a sphere whose radius is about 0.4 of its atom's shortest bond.", "A label such as Br2 counts that element's sites, in the structure's order.", "In our tests on five chlorides and bromides, the gap in r²SCAN with a U was up to 1.5 eV too narrow."], "caution": "Some of these results are doubtful; see the notes after them.", "structure": {"cell": {"a": 12.12, "b": 8.802, "c": 6.032, "beta": 96.12}, "sites": [["Co", "2a", 0, 0, 0], ["Ga", "4i", 0.1943, 0, 0.6343], ["Br", "4i", 0.3803, 0, 0.7411], ["Br", "8j", 0.0962, 0.2039, 0.7741], ["Cl", "4i", 0.1739, 0, 0.2637]], "relaxed_in": "r²SCAN+U+rVV10 (U = 2.3 eV on Co)", "starting_structure": "a calculated one from the Open Quantum Materials Database"}, "values": {"magnetic_order": "antiferromagnetic", "kind_of_order_is_decided_in_this_method": true, "net_moment_μB_per_formula_unit": 0.0, "site_moments_μB": {"Co": [2.67, -2.67], "Br2": [0.03, -0.03]}, "list_of_orders": [{"order": "the ground state's order (spins opposed in all of the Co–Co pairs at 6.03 Å and all at 7.49 Å)", "energy_meV_per_magnetic_atom": -0.5}, {"order": "spins opposed in none of the Co–Co pairs at 6.03 Å and all at 7.49 Å", "energy_meV_per_magnetic_atom": -0.3}, {"order": "spins opposed in all of the Co–Co pairs at 6.03 Å and half at 7.49 Å", "energy_meV_per_magnetic_atom": -0.3}, {"order": "spins opposed in none of the Co–Co pairs at 6.03 Å and half at 7.49 Å", "energy_meV_per_magnetic_atom": -0.2}, {"order": "parallel spins", "energy_meV_per_magnetic_atom": 0}]}, "ground_state": {"method": "r²SCAN+U+rVV10", "program": "dft", "energy_above_hull_meV_per_atom": 7}, "notes_on_the_results": {"notes": ["By their coarse meshes of k-points, the list's energies can be several meV off.", "The lowest orders that were compared lie within 1 meV per magnetic atom of each other, so in this method the crystal would order only below about 10 K, if at all, unless other pairs of spins couple more strongly.", "Spins are opposed in all of the Co–Co pairs at 6.03 Å and in all at 7.49 Å. With its spins parallel, the net moment is 3.00 μB per formula unit, which counts the spin outside the spheres too.", "This is the lowest state found from 11 collinear starts. The list's distances and energies, per Co, are from rougher runs with fewer k-points, on the structure relaxed from parallel spins. With the full k-points, and relaxed only where that promised a gain, this state lies 0.5 meV per Co below parallel spins. Relaxing this order promised next to no gain, so its structure is the one to which the parallel start relaxed. The list leaves out further states, from −0.1 up.", "The electrons with a U may settle in several states, and this is the lowest that a search found in this cell."]}}